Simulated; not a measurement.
{"title": "A matched pair for the selective deposition of Mo: Mo(CO)₆, with HCOOH as the inhibitor, on TiN(100) and on SiO₂", "precursor": "Mo(CO)₆ [hexacarbonylmolybdenum]", "inhibitor": "HCOOH [formic acid]", "co-reactant": "H₂ [hydrogen]", "series": ["Selective deposition: each precursor, after HCOOH [formic acid], on two surfaces. The first is bare TiN(100), and the second is amorphous SiO₂ with 4.1 OH per nm²", "Selective deposition: Mo(CO)₆ [hexacarbonylmolybdenum], after each inhibitor, on two surfaces. The first is bare TiN(100), and the second is amorphous SiO₂ with 4.1 OH per nm²"], "method": "Plane-wave PAW DFT, on periodic slabs. Learned potentials quenched any glass and proposed the poses and paths, and r²SCAN+rVV10 refined the lowest, so it gives the structures, bond lengths and charges. The other functionals' energies are single points on those structures, with hybrids only where the slab has a gap. A lower pose or path may exist, and only a few sorts of first reaction were searched. On a layer those were up to three sorts at what is left of the surface, and one attack on the inhibitor.", "known_errors": "Such calculations failed our test of whether they predict a measured selectivity. A kinetic rule, which we fixed beforehand, turned their energies into a call of growth on one surface, on the other, or with no selectivity. It was right for 22 of 50 published cases (44%), where always saying “no selectivity” is right for 25. Of the 25 selective cases it got 6 and had 3 backwards, and it called 9 of the other 25 selective. Where all the functionals agreed it was right for 19 of 38. On 24 further cases it got 11, as does that same guess. This tests the slabs, the energies and that rule together, and says nothing of any one energy's accuracy. The simpler comparisons of rates that are given here weren't tested themselves, and neither they nor the methods' agreement should be read as a forecast of whether or where a film grows. Each surface is one small, ideal patch, which is taken to stay as it is. A rate is that of the most reactive site that was found, however scarce, so a face with few such sites can seem as reactive as one with many. Steps, grain boundaries, dirt, later reactions, the precursor's decomposition in the gas and the growth of nuclei are left out, so a ratio of first steps' rates isn't a film's selectivity. This method's transition states missed our check against measurements: r²SCAN+rVV10 put 18 of 19, mostly of small molecules on silicon and metals, lower against the gas than experiments do, and was off by 0.38 eV on average (76% of their mean size, or 3.7 decades in a rate at 250 °C), and rev-vdW-DF2 by 0.30 eV (59%). A second check judged r²SCAN+rVV10's mean errors by pass marks that we fixed beforehand. Its measurements are mostly of small molecules, and its desorptions mostly of weakly bound ones, near 200 K. The 55 free-energy barriers to desorption from metals were 22% off, mostly too high, which passes, but is no better than guessing one value for all (rev-vdW-DF2 was 30% off, mostly too low, and misses). Without Au and Ag r²SCAN+rVV10's error is 32%, which would miss. The 31 on bare oxides and graphite were 18% off, which passes (rev-vdW-DF2 was 29% off, and misses). The 20 prefactors of desorption were 1.5 decades off, mostly too high, which only just passes, but is no better than guessing one value for all. The 16 free-energy barriers to a first reaction on metals were 26% off, mostly too low, which misses (rev-vdW-DF2 was 26% off, mostly too low, and misses). The 14 free-energy barriers to a layer's decomposition on metals were 51% off, mostly too high, which misses, and is no better than guessing one value for all (rev-vdW-DF2 was 50% off, and misses). The worst was four times too high, in a perfect layer that left its fragments no free site, and 3 more layers gave no value. The 10 chances that a precursor reacts at a collision were 4.2 decades off, too high in 8, which misses, and is no better than guessing one value for all (rev-vdW-DF2 was 4.0 decades off, too high in 8, and misses). About half of those references are our estimates from the dose that saturates a face, whereas the calculation is for its best site. The 12 chances that H₂ or CH₄ reacts at a collision with a metal were 1.6 decades off, too high in 12, which passes (rev-vdW-DF2 was 1.0 decades off, too high in 10, and passes). The 43 full layers' densities were 27% off, which misses. On metals the outcome was right for 42 of 43 molecules that react on heating, and 18 of 27 that leave whole, which misses. Another 5 of its slowest cases hadn't ended. No rate was checked for a precursor of Mo, Ru or Hf, on a native oxide, or for any precursor on a layer. The SiO₂ slab isn't in its lowest form. The values here count from the slab as it was prepared, unless they say otherwise.", "definitions": "Energies are electronic ones, in eV, with no zero-point term. A binding energy, a top and a reaction energy count from the surface and the molecule apart, and are negative where they lie lower. A reaction's top is its highest saddle, or what stands in for one, and its products may lie higher still. Its barrier is that top above the whole molecule's bound state, as it's given. No barrier was searched between that state and the gas or a path's start, so the desorption barrier is taken as the binding's size. A reaction's values are those of the site where its path was followed, and its product may lie lower at another. A table of the fastest reaction's rates takes each method's own fastest at each temperature. But on a layer each reaction's way in from the gas was followed too, and gives the top where it's the harder step. A layer's loss counts from the intact layer, with any co-reactant apart. It's that of one of the better-held molecules, so a weaker one may go sooner, and the last ones later. A method that has no value for it is given r²SCAN+rVV10's in the fates. Those and the uptakes are a freshly dosed layer's, before any co-reactant. A star marks what is bound to the surface, and ·H a molecule or ligand that has taken up a hydrogen.", "rates": {"about": "Rates are by transition-state theory, from each named method's energies on r²SCAN+rVV10's structures, with a value for each temperature. The spread is the range of the methods' logarithms. rev-vdW-DF2 and optB88-vdW are close kin, so their agreement shows little. Gases are ideal, with their translation, rigid rotation, symmetry number and spin. Calculated vibrations are r²SCAN+rVV10's harmonic ones, of the whole molecule and of the surface's light atoms that it engages. A small imaginary one counts as real, and any under 50 cm⁻¹ is raised to that. Estimated vibrations come from a rule of ours, which turns a gas's rigid motions into soft vibrations and is fitted to calculated ones, so their prefactors are only typical ones. On 919 calculated states, most of them outside that fit, it misses the free energy's thermal part by 12% on average (about 13-fold in a rate at 280 °C), and by far more with bulky ligands, so it's shifted to match a like calculated state where there is one. For a bulky precursor that is bonded or reacting on an insulator's layer, that shift instead comes from fits of ours to how tightly its structure is held, made on about 4,000 calculated states. With each face left out in turn, they miss those states' thermal part by 5% on average (about threefold in a rate at 250 °C). They're less sure in the most crowded states, and at a top that is no saddle. On a conductor's layer the same fits are used, and are less sure, since they were made on insulators. They're corrected there by half of their mean miss on the clean face, for that precursor or else for others. Every site is taken to cover 0.2 nm², to match the calculated one, to ignore its neighbours and to trap each molecule that strikes it while it's empty. Desorption follows from that by detailed balance. “At once” marks a constant over kT/h, about 10¹³ s⁻¹, where this theory fails and no spread is given. A reaction's rate is how fast an unreacted site is converted for good, if that were its only reaction. A product can fall back until its by-product leaves, or until a further step uses it up, which is assumed to take a second. Only the time that a site spends unreacted is counted, so a rate can exceed that step's. A layer's group that leaves as a molecule counts as lost only once it's in the gas. An H atom that splits off an arriving molecule on a metal is assumed not to return. The rate includes the wait for a molecule, so it can't exceed the collisions, and methods that all reach that limit may still differ on the barrier. Tunnelling, other conformers and a weakly bound molecule's free gliding are left out, so the spread isn't the whole error. These are single steps on an ideal face, and not rates of growth.", "celsius": [150, 250, 350], "pressures_Pa": {"precursor": 10, "inhibitor": 100, "co-reactant": 100}}, "surfaces": {"TiN(100)": {"is": "bare TiN(100)", "work_function_eV": {"r²SCAN+rVV10": 2.79}}, "SiO₂": {"is": "amorphous SiO₂ with 4.1 OH per nm²", "note": "This is one patch of 1.5 nm² of one glass, whose sites differ from each other and from other patches'. It has strained small rings, and hollows about 5 Å deep.", "slab's_band_edges_from_the_vacuum_eV": {"r²SCAN+rVV10": {"highest_filled": -8.15, "lowest_empty": -1.93}, "HSE06-D3(BJ)": {"highest_filled": -9.09, "lowest_empty": -1.75}}}}, "precursor_on_the_clean_surfaces": {"TiN(100)": {"whole_molecule": {"held_by": "2 bonds between its C and the face's Ti and 4 bonds between its O and the face's Ti", "shortest_distances_Å": {"its C to the face's Ti": 2.12, "its O to the face's Ti": 2.11}, "its_most_stretched_bond": "Mo–C, by 9%", "bader_charge_of_the_bound_molecule_e": -1.31, "binding_energy_eV": {"r²SCAN+rVV10": -1.66, "rev-vdW-DF2": -1.1, "optB88-vdW": -1.33, "spread": "0.56 eV (34%)"}, "vibrations": "calculated", "desorption": {"log10_prefactor_per_second_at_250_C": 19.5, "log10_rate_constant_per_second": {"r²SCAN+rVV10": [0.3, 4.0, 6.5], "rev-vdW-DF2": [7.0, 9.4, 11.0], "optB88-vdW": [4.2, 7.2, 9.1], "spread": [6.7, 5.4, 4.5]}}}, "fastest_reaction_by_r²SCAN+rVV10_at_250_C": {"equation": "Mo(CO)₆ → Mo(CO)₅* + CO* (one of its paths)", "doubts": ["Some of these results are doubtful; see the notes after them."], "sort": "scission of its Mo–CO bond", "lengths_at_its_top_Å": {"Mo–C, parting": 2.5}, "bader_charge_of_the_gas's_atoms_at_its_end_e": -1.59, "reaction_energy_eV": {"r²SCAN+rVV10": -2.49, "rev-vdW-DF2": -1.81, "optB88-vdW": -2.11, "spread": "0.68 eV (27%)"}, "vibrations": "calculated", "log10_prefactor_per_second_at_250_C": 13.7, "notes_on_the_results": {"doubts": ["Its saddle is DFT's version of a proposed path's top, and wasn't joined to the reactants and the product, so a higher one may lie on the way.", "Its reaction energy is that of a lower form of the product, to which no way was calculated."]}}, "other_reactions": [{"equation": "Mo(CO)₆ → MoC₆O₆*, with new covalent bonds", "no_result": "DFT followed it, but its top, its product or its rate was unsound, so its values are left out. As calculated it wasn't clearly faster than those that are given, though it might be."}, {"equation": "Mo(CO)₆ → Mo(CO)₅* + CO* (one of its paths)", "doubts": ["Some of these results are doubtful; see the notes after them."], "r²SCAN+rVV10": {"reaction_energy_eV": -2.49}, "notes_on_the_results": {"doubts": ["Its saddle is very loose, or another motion's.", "Its reaction energy is that of a lower form of the product, to which no way was calculated."]}}]}, "SiO₂": {"whole_molecule": {"held_by": "2 hydrogen bonds between its O and the face's H", "shortest_distances_Å": {"its O to the face's H": 1.9}, "bader_charge_of_the_bound_molecule_e": 0.0, "binding_energy_eV": {"r²SCAN+rVV10": -0.76, "rev-vdW-DF2": -0.64, "optB88-vdW": -0.95, "HSE06-D3(BJ)": -0.89, "ωB97M-V": -0.78, "spread": "0.31 eV (41%)"}, "vibrations": "calculated", "desorption": {"log10_prefactor_per_second_at_250_C": 17.6, "log10_rate_constant_per_second": {"r²SCAN+rVV10": [9.9, 11.4, 12.3], "rev-vdW-DF2": [11.3, 12.5, "at once"], "optB88-vdW": [7.5, 9.5, 10.8], "HSE06-D3(BJ)": [8.3, 10.1, 11.3], "ωB97M-V": [9.6, 11.1, 12.2], "spread": [3.8, 3.0, null]}}}, "fastest_reaction_by_r²SCAN+rVV10_at_250_C": {"equation": "Mo(CO)₆ → Mo(CO)₅* + CO", "sort": "loss of its CO to the gas", "lengths_at_its_top_Å": {"Mo–C, parting": 3.02, "Mo–O, forming": 2.88}, "reaction_energy_with_the_by_product_in_the_gas_eV": {"r²SCAN+rVV10": 0.25, "rev-vdW-DF2": 0.41, "optB88-vdW": 0.06, "HSE06-D3(BJ)": 0.16, "ωB97M-V": 0.05, "spread": "0.36 eV (144%)"}, "desorption_barrier_of_the_by_product_eV": {"r²SCAN+rVV10": 0.11, "rev-vdW-DF2": 0.09, "optB88-vdW": 0.14, "HSE06-D3(BJ)": 0.12, "ωB97M-V": 0.11, "spread": "0.05 eV (45%)"}, "vibrations": "calculated", "log10_prefactor_per_second_at_250_C": 13.3}}}, "inhibitor_on_the_clean_surfaces": {"TiN(100)": {"whole_molecule": {"held_by": "1 bond between its O and the face's Ti and 1 hydrogen bond between its H and the face's N", "shortest_distances_Å": {"its O to the face's Ti": 2.18, "its H to the face's N": 1.5}, "its_most_stretched_bond": "O–H, by 12%", "bader_charge_of_the_bound_molecule_e": -0.13, "binding_energy_eV": {"r²SCAN+rVV10": -1.17, "rev-vdW-DF2": -1.0, "optB88-vdW": -1.07, "spread": "0.17 eV (15%)"}, "vibrations": "calculated", "desorption": {"log10_prefactor_per_second_at_250_C": 17.1, "log10_rate_constant_per_second": {"r²SCAN+rVV10": [3.4, 6.1, 7.8], "rev-vdW-DF2": [5.4, 7.7, 9.2], "optB88-vdW": [4.7, 7.1, 8.7], "spread": [2.0, 1.6, 1.4]}}}, "fastest_reaction_by_r²SCAN+rVV10_at_250_C": {"equation": "HCOOH → O₂CH* + H*, by O–H scission, with the H going to the face's N", "sort": "scission of its O–H bond at the face's N", "lengths_at_its_top_Å": {"O–H, parting": 1.12, "H–N, forming": 1.43}, "bader_charge_of_the_gas's_atoms_at_its_end_e": -0.42, "reaction_energy_eV": {"r²SCAN+rVV10": -1.89, "rev-vdW-DF2": -1.58, "optB88-vdW": -1.7, "spread": "0.31 eV (16%)"}, "vibrations": "calculated", "log10_prefactor_per_second_at_250_C": 12.7}, "other_reactions": [{"equation": "HCOOH → CHO₂* + H*, by C–H scission, on the face's metal atoms", "doubts": ["Some of these results are doubtful; see the notes after them."], "r²SCAN+rVV10": {"reaction_energy_eV": -0.68}, "notes_on_the_results": {"doubts": ["Its top has no imaginary vibration among the atoms that were moved, so it's very flat, or needs more of the face to move.", "Its reaction energy is that of a lower form of the product, to which no way was calculated."]}}]}, "SiO₂": {"whole_molecule": {"held_by": "2 hydrogen bonds between its O and the face's H and 1 hydrogen bond between its H and the face's O", "shortest_distances_Å": {"its O to the face's H": 1.73, "its H to the face's O": 1.77}, "bader_charge_of_the_bound_molecule_e": 0.01, "binding_energy_eV": {"r²SCAN+rVV10": -0.91, "rev-vdW-DF2": -0.85, "optB88-vdW": -0.94, "HSE06-D3(BJ)": -0.9, "ωB97M-V": -0.86, "spread": "0.09 eV (10%)"}, "vibrations": "calculated", "desorption": {"log10_prefactor_per_second_at_250_C": 17.3, "log10_rate_constant_per_second": {"r²SCAN+rVV10": [7.7, 9.5, 10.8], "rev-vdW-DF2": [8.5, 10.2, 11.3], "optB88-vdW": [7.4, 9.3, 10.6], "HSE06-D3(BJ)": [7.8, 9.7, 10.9], "ωB97M-V": [8.3, 10.0, 11.2], "spread": [1.1, 0.9, 0.7]}}}, "fastest_reaction_by_r²SCAN+rVV10_at_250_C": {"equation": "OH* + HCOOH → O₂CH* + H₂O", "doubts": ["Some of these results are doubtful; see the notes after them."], "sort": "condensation of its O–H with the face's O–H group", "lengths_at_its_top_Å": {"O–H, parting": 2.95, "Si–O, parting": 2.04, "H–O, forming": 0.96, "Si–O, forming": 1.71}, "reaction_energy_with_the_by_product_in_the_gas_eV": {"r²SCAN+rVV10": 0.1, "rev-vdW-DF2": 0.12, "optB88-vdW": 0.08, "HSE06-D3(BJ)": 0.09, "ωB97M-V": 0.07, "spread": "0.05 eV (50%)"}, "the_same_with_the_product_settled_to_a_lower_form_which_the_rates_do_not_use_eV": {"r²SCAN+rVV10": -0.04, "rev-vdW-DF2": -0.03, "optB88-vdW": -0.08, "HSE06-D3(BJ)": -0.06, "ωB97M-V": -0.05, "spread": "0.05 eV"}, "desorption_barrier_of_the_by_product_eV": {"r²SCAN+rVV10": 0.57, "rev-vdW-DF2": 0.52, "optB88-vdW": 0.57, "HSE06-D3(BJ)": 0.54, "ωB97M-V": 0.49, "spread": "0.08 eV (14%)"}, "vibrations": "calculated and estimated", "log10_prefactor_per_second_at_250_C": 11.9, "notes_on_the_results": {"doubts": ["A stretch of its way has no located saddle, and a higher one may lie there.", "Its top has no imaginary vibration among the atoms that were moved, so it's very flat, or needs more of the face to move."]}}, "other_reactions": [{"equation": "HCOOH → O₂CH* + H*, by O–H scission, opening one of the face's Si–O bonds", "doubts": ["Some of these results are doubtful; see the notes after them."], "r²SCAN+rVV10": {"reaction_energy_eV": -1.07}, "notes_on_the_results": {"doubts": ["A path with a saddle 0.11 eV lower was passed over, for its poorer product or its other stages.", "Its reaction energy is that of a lower form of the product, to which no way was calculated."]}}]}}, "inhibitor_layers": {"TiN(100)": {"form": "a layer of CHO₂ from HCOOH, held by O–Ti bonds (HCOOH → CHO₂* + ½ H₂)", "doubts": ["Some of these results are doubtful; see the notes after them."], "molecules_in_the_cell": 10, "molecules_per_nm2": 5.6, "height_Å": 3.7, "bonds_to_the_face": {"O–Ti": {"for_each_molecule": 2.0, "mean_Å": 2.06}}, "share_of_the_face_hidden_from_above": 0.81, "widest_opening_from_above_Å": 1.7, "widest_opening_with_one_missing_Å": 2.9, "energy_of_adding_the_first_eV": {"r²SCAN+rVV10": -2.55, "rev-vdW-DF2": -2.24, "optB88-vdW": -2.39, "spread": "0.31 eV (12%)"}, "loss_by_heat": {"equation": "CHO₂* → H* + CO₂", "doubts": ["Some of these results are doubtful; see the notes after them."], "note": "In r²SCAN+rVV10 its top is crossed far faster than this, and the rate is set by the escape of what leaves.", "reaction_energy_with_the_by_product_adsorbed_eV": {"r²SCAN+rVV10": 2.14, "rev-vdW-DF2": 2.05, "optB88-vdW": 2.04, "spread": "0.10 eV (5%)"}, "reaction_energy_with_the_by_product_in_the_gas_eV": {"r²SCAN+rVV10": 2.91, "rev-vdW-DF2": 2.7, "optB88-vdW": 2.79, "spread": "0.21 eV (7%)"}, "vibrations": "calculated", "log10_rate_per_molecule_per_second": {"r²SCAN+rVV10": [-15.4, -9.2, -5.0], "rev-vdW-DF2": [-12.8, -7.1, -3.2], "optB88-vdW": [-13.9, -8.0, -4.0], "spread": [2.6, 2.1, 1.8]}, "notes_on_the_results": {"doubts": ["A stretch of its way has no located saddle, and a higher one may lie there."]}}, "loss_by_H₂": {"equation": "CHO₂* + H₂ → HCOOH + H*", "doubts": ["Some of these results are doubtful; see the notes after them."], "note": "In r²SCAN+rVV10 its top is crossed far faster than this, and the rate is set by the escape of what leaves.", "reaction_energy_with_the_by_product_adsorbed_eV": {"r²SCAN+rVV10": 1.64, "rev-vdW-DF2": 1.64, "optB88-vdW": 1.67, "spread": "0.03 eV (2%)"}, "reaction_energy_with_the_by_product_in_the_gas_eV": {"r²SCAN+rVV10": 2.87, "rev-vdW-DF2": 2.7, "optB88-vdW": 2.84, "spread": "0.17 eV (6%)"}, "vibrations": "calculated", "log10_rate_per_molecule_per_second": {"r²SCAN+rVV10": [-25.9, -19.3, -14.8], "rev-vdW-DF2": [-23.9, -17.7, -13.5], "optB88-vdW": [-25.6, -19.0, -14.6], "spread": [2.0, 1.6, 1.3]}, "notes_on_the_results": {"doubts": ["A stretch of its way has no located saddle, and a higher one may lie there."]}}, "notes_on_the_results": {"doubts": ["The program warned of the cell with 1 molecule (density in vacuum).", "The program warned of the cell with 2 molecules (density in vacuum).", "The program warned of the cell with 3 molecules (density in vacuum).", "The program warned of the cell with 4 molecules (density in vacuum).", "The program warned of the cell with 6 molecules (density in vacuum).", "The program warned of the cell with 7 molecules (density in vacuum).", "The program warned of the cell with 8 molecules (density in vacuum).", "The program warned of the cell with 9 molecules (density in vacuum).", "The program warned of the cell with 10 molecules (density in vacuum).", "The program warned of the cell with 11 molecules (density in vacuum).", "The program warned of the layer with a hole (density in vacuum)."]}}, "SiO₂": {"form": "a layer of CHO₂ from HCOOH, held by O–Si bonds, in place of some of the face's OH (HCOOH + OH* → CHO₂* + H₂O)", "molecules_in_the_cell": 6, "molecules_per_nm2": 4.1, "height_Å": 1.2, "bonds_to_the_face": {"O–Si": {"for_each_molecule": 1.0, "mean_Å": 1.65}}, "share_of_the_face_hidden_from_above": 0.53, "widest_opening_from_above_Å": 4.7, "widest_opening_with_one_missing_Å": 4.8, "energy_of_adding_the_first_eV": {"r²SCAN+rVV10": -0.04, "rev-vdW-DF2": -0.04, "optB88-vdW": -0.08, "HSE06-D3(BJ)": -0.06, "ωB97M-V": -0.05, "spread": "0.04 eV"}, "loss_by_H₂": {"equation": "CHO₂* + H₂ → HCOOH + H*", "doubts": ["Some of these results are doubtful; see the notes after them."], "reaction_energy_with_the_by_product_in_the_gas_eV": {"r²SCAN+rVV10": 0.97, "rev-vdW-DF2": 0.84, "optB88-vdW": 0.99, "HSE06-D3(BJ)": 0.83, "ωB97M-V": 0.93, "spread": "0.16 eV (16%)"}, "vibrations": "calculated", "log10_rate_per_molecule_per_second": {"r²SCAN+rVV10": [-10.0, -7.6, -5.9], "rev-vdW-DF2": [-10.8, -8.2, -6.5], "optB88-vdW": [-11.8, -9.0, -7.1], "HSE06-D3(BJ)": [-11.0, -8.3, -6.6], "ωB97M-V": [-12.4, -9.5, -7.6], "spread": [2.4, 1.9, 1.7]}, "notes_on_the_results": {"doubts": ["The layer is crowded, in that its weakest molecule gains 0.6 eV less than a lone one in r²SCAN+rVV10. Any one molecule's loss can relieve that, so a fast loss may only thin the layer."]}}, "notes_on_the_results": {"doubts": ["At 200 °C, with the inhibitor at 100 Pa and what it gives off at 0.1 Pa, this layer's free energy is about 0.8 eV a cell above that of a layer of 2 molecules, by r²SCAN+rVV10 and a lone molecule's thermal terms. So it would fill only with more of the inhibitor, or less of that gas."]}}}, "precursor_on_a_full_layer": {"TiN(100)": {"cell": "1.78 nm², with 200 atoms in the slab and its layer, 2×2 k-points and a cutoff of 540 eV", "not_searched": ["The clean face's reaction Mo(CO)₆ → MoC₆O₆*, with new covalent bonds wasn't searched here.", "The products of scission of its Mo–CO bond didn't keep their bonds as DFT relaxed them."], "whole_molecule": {"held_by": "no bond or hydrogen bond, going by distances", "shortest_distances_Å": {"its C to an inhibitor's H": 2.7}, "height_of_its_Mo_above_the_undisturbed_layer's_highest_heavy_atom_Å": 3.9, "bader_charge_of_the_bound_molecule_e": -0.01, "binding_energy_eV": {"r²SCAN+rVV10": -0.36, "rev-vdW-DF2": -0.24, "optB88-vdW": -0.42, "spread": "0.18 eV (50%)"}, "vibrations": "estimated", "desorption": {"log10_rate_constant_per_second": {"r²SCAN+rVV10": ["at once", "at once", "at once"], "rev-vdW-DF2": ["at once", "at once", "at once"], "optB88-vdW": [12.7, "at once", "at once"]}}}}, "SiO₂": {"whole_molecule": {"held_by": "no bond or hydrogen bond, going by distances", "shortest_distances_Å": {"its O to an inhibitor's H": 2.59}, "height_of_its_Mo_above_the_undisturbed_layer's_highest_heavy_atom_Å": 1.2, "bader_charge_of_the_bound_molecule_e": 0.0, "binding_energy_eV": {"r²SCAN+rVV10": -0.55, "rev-vdW-DF2": -0.43, "optB88-vdW": -0.69, "HSE06-D3(BJ)": -0.6, "ωB97M-V": -0.58, "spread": "0.26 eV (47%)"}, "vibrations": "estimated", "desorption": {"log10_prefactor_per_second_at_250_C": 16.4, "log10_rate_constant_per_second": {"r²SCAN+rVV10": [11.2, 12.2, 12.9], "rev-vdW-DF2": [12.6, "at once", "at once"], "optB88-vdW": [9.5, 10.8, 11.7], "HSE06-D3(BJ)": [10.6, 11.8, 12.5], "ωB97M-V": [10.8, 11.9, 12.6], "spread": [3.1, null, null]}}}, "other_reactions": [{"equation": "Mo(CO)₆ → Mo(CO)₅* + CO", "doubts": ["Some of these results are doubtful; see the notes after them."], "r²SCAN+rVV10": {"reaction_energy_with_the_by_product_in_the_gas_eV": 0.91}, "notes_on_the_results": {"doubts": ["Its saddle wasn't followed down to the reactants and the products."]}}]}}, "precursor_on_a_layer_with_one_molecule_missing": {"TiN(100)": {"cell": "1.78 nm², with 196 atoms in the slab and its layer, 2×2 k-points and a cutoff of 540 eV", "not_searched": ["The clean face's reaction Mo(CO)₆ → MoC₆O₆*, with new covalent bonds wasn't searched here.", "The products of scission of its Mo–CO bond didn't keep their bonds as DFT relaxed them."], "whole_molecule": {"held_by": "bonding of its O to the face's Ti", "shortest_distances_Å": {"its O to the face's Ti": 2.24}, "height_of_its_Mo_above_the_undisturbed_layer's_highest_heavy_atom_Å": 2.6, "bader_charge_of_the_bound_molecule_e": -0.06, "binding_energy_eV": {"r²SCAN+rVV10": -0.93, "rev-vdW-DF2": -0.71, "optB88-vdW": -0.98, "spread": "0.27 eV (29%)"}, "vibrations": "estimated", "desorption": {"log10_prefactor_per_second_at_250_C": 17.3, "log10_rate_constant_per_second": {"r²SCAN+rVV10": [7.1, 9.1, 10.4], "rev-vdW-DF2": [9.8, 11.2, 12.2], "optB88-vdW": [6.6, 8.7, 10.0], "spread": [3.2, 2.5, 2.2]}}}}, "SiO₂": {"whole_molecule": {"held_by": "no bond or hydrogen bond, going by distances", "shortest_distances_Å": {"its O to the face's Si": 3.14}, "height_of_its_Mo_above_the_undisturbed_layer's_highest_heavy_atom_Å": -1.6, "bader_charge_of_the_bound_molecule_e": -0.01, "binding_energy_eV": {"r²SCAN+rVV10": -0.88, "rev-vdW-DF2": -0.59, "optB88-vdW": -1.04, "HSE06-D3(BJ)": -0.79, "ωB97M-V": -0.96, "spread": "0.45 eV (51%)"}, "vibrations": "estimated", "desorption": {"log10_prefactor_per_second_at_250_C": 16.4, "log10_rate_constant_per_second": {"r²SCAN+rVV10": [7.2, 9.0, 10.2], "rev-vdW-DF2": [10.7, 11.8, 12.6], "optB88-vdW": [5.3, 7.5, 8.9], "HSE06-D3(BJ)": [8.4, 9.9, 11.0], "ωB97M-V": [6.4, 8.3, 9.6], "spread": [5.4, 4.3, 3.7]}}}, "other_reactions": [{"equation": "Mo(CO)₆ → Mo(CO)₅* + CO", "r²SCAN+rVV10": {"reaction_energy_with_the_by_product_in_the_gas_eV": 0.92}}]}}, "comparison": {"about": "These are calculated steps on ideal slabs, and no forecast of whether or where a film grows, even where the methods agree. A rule that we built on such steps called 22 of 50 published cases of selective deposition rightly (44%), where always saying “no selectivity” gets 25. What follows comes from the same states as the rates above. The precursor's uptake is how often an empty site gains it for at least a second. Where the bound molecule stays that long, every collision is assumed to count, less any that a calculated saddle before that state turns back. Otherwise it's the collisions times the chance of its likeliest reaction that leaves its central atom there. It has a range where a product can fall back or carry that atom off, or where the whole molecule, if it ignored its neighbours, would fill most sites but leaves within a second, as the further step that uses that state up takes a second or no time. Where r²SCAN+rVV10 has a by-product leave within that second, its calculated exit is the further step, and gives no range. By our own criterion the inhibitor stays where a lone molecule takes the layer's form within 100 s at 100 Pa, and then can't return to the gas within a second. A form that loses an H to a metal, or an acidic one to a bare metallic nitride's N or a metal's adsorbed O (whose hop to the metal is assumed), stays instead unless it's over 0.2 eV uphill in free energy, with that H adsorbed or gone as H₂ at 0.1 Pa, and always where we lack the H's energy. The layer is then taken to be complete, unless heat removes one of its molecules, or takes one over the top of a scission on a metal (other than a β hydrogen's), within a second, which may only thin it, and the precursor then has no rate. Nor has it where a form that wouldn't last crosses such a top, or loses one of two fragments other than H, sooner than it returns to the gas. Otherwise, where no form stays the surface is taken to be clean, though a few molecules may still break there, and where only another form does, whose layer wasn't calculated, the precursor has no rate. A layer is full by our own cut-off on what a further molecule gains, and a missing molecule's site is as it was before the inhibitor came. Further bonds, cross-links and reactions of a molecule's leftover ligands are left out, and only a few sorts of loss were searched. A form that has given off a by-product is assumed not to return, though on a hydroxylated oxide it might, by taking a neighbouring OH's proton.", "the_inhibitor's_fate": {"TiN(100)": {"r²SCAN+rVV10": ["stays", "stays", "stays"], "rev-vdW-DF2": ["stays", "stays", "stays"], "optB88-vdW": ["stays", "stays", "stays"]}, "SiO₂": {"note": "These leave out its decomposition, which has no calculated rate.", "r²SCAN+rVV10": ["stays but may not fill its layer", "stays but may not fill its layer", "stays but may not fill its layer"], "rev-vdW-DF2": ["stays but may not fill its layer", "stays but may not fill its layer", "stays but may not fill its layer"], "optB88-vdW": ["stays but may not fill its layer", "stays but may not fill its layer", "stays but may not fill its layer"], "HSE06-D3(BJ)": ["stays but may not fill its layer", "stays but may not fill its layer", "stays but may not fill its layer"], "ωB97M-V": ["stays but may not fill its layer", "stays but may not fill its layer", "stays but may not fill its layer"]}}, "log10_of_the_precursor's_uptake_on_TiN(100)_over_that_on_SiO₂": {"without the inhibitor": {"r²SCAN+rVV10": [9.9, 8.8, 7.8], "rev-vdW-DF2": [11.5, "7.5 to 9.5", "3.9 to 7.8"], "optB88-vdW": [7.1, 6.4, "3.2 to 6.1"], "spread": [4.4, 3.1, 4.6]}}, "at_250_C": {"the inhibitor": "By r²SCAN+rVV10, on TiN(100) the inhibitor stays, and on SiO₂ it stays but may not fill its layer. On TiN(100) the layer's form lasts only if the H that it loses is carried off. On SiO₂ the full layer's free energy is about 0.7 eV a cell above that of 2 of its 6 molecules, with its by-product at 0.1 Pa, so it may not fill. On SiO₂ no rate is given for the layer's loss by heat.", "without the inhibitor": "By r²SCAN+rVV10, on TiN(100) the precursor is taken up by reacting (Mo(CO)₆ → Mo(CO)₅* + CO* (one of its paths)), at about 10^4 s⁻¹. On TiN(100) part of that reaction's way has no calculated top, so the rate may be too high. On SiO₂ the precursor is taken up by reacting (Mo(CO)₆ → Mo(CO)₅* + CO), at about 10^-5 s⁻¹. Its calculated uptake is at least tenfold faster on TiN(100) by all 3 methods."}}, "run_times": {"about": "Measured hours of all the calculations that this pair draws on, most of which other records share. A card is a GPU.", "programs": ["dft", "dft", "PET-MAD-S 1.6.0", "dft-python", "simple-dftd3 1.7"], "r²SCAN+rVV10": {"core_hours": 2016.67}, "rev-vdW-DF2": {"core_hours": 173.79}, "optB88-vdW": {"core_hours": 192.12}, "HSE06-D3(BJ)": {"core_hours": 32.82, "card_hours": 0.09}, "ωB97M-V": {"core_hours": 174.18, "card_hours": 0.17}, "searches, and other runs": {"core_hours": 702.95, "card_hours": 0.29}}}